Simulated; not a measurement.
{"formula": "BaFe(AsO4)2", "space_group": "C2", "property": "relaxed structure and formation energy", "method": {"name": "r²SCAN+U (U = 2.5 eV on Fe)", "program": "dft", "known_error": "On oxides and halides with a U in our tests, it missed measured formation enthalpies by 0.03 eV per atom and volumes by 1% on average. Its competing phases and elements may have used any of our builds. Put on one zero, their energies agreed within 0.13 meV per atom in nine of ten, but about one magnetic run in fifty ended in another state."}, "notes": ["A learned potential took the relaxation's first steps, and DFT finished it. No distortion of lower symmetry was looked for, except any that an order of spins or orbitals brings, so the crystal may be unstable against one.", "The hull is built from a list of measured and predicted phases of these elements, in the same method. Most of those were relaxed by a learned potential and then loosely by DFT, which in a few left the potential's cell as it was.", "The energies of the metals with a U, and of O₂, F₂ and Cl₂, each have a shift that is fitted to measured formation enthalpies.", "A label such as O1 counts that element's sites, in the structure's order.", "The formation energy is relative to bcc Ba, Fe's fitted energy, black As (not its usual form) and O₂'s fitted energy.", "Our list of phases has no other structure of this formula, so none was compared.", "In our tests on oxides, the gap in r²SCAN with a U missed measured ones by 0.5 eV on average, and was about as often too wide as too narrow.", "r²SCAN+U can choose the wrong magnetic order, or give one to a crystal that really has none."], "caution": "Some of these results are doubtful; see the notes after them.", "values": {"formation_energy_eV_per_atom": -1.724, "energy_above_hull_meV_per_atom": 141, "band_gap_eV": 1.03, "gap_is_direct": false, "least_direct_gap_eV": 1.08, "density_g_per_cm3": 4.63, "volume_Å3_per_atom": 14.08, "magnetic_order": "ferromagnetic", "kind_of_order_is_decided_in_this_method": false, "net_moment_μB_per_formula_unit": 6.0, "dimensions_of_bonding": 3, "is_polar": true, "nearest_neighbours_Å": {"As–O": 1.67, "Fe–O": 2.0, "Ba–O": 2.81}, "neighbours": {"Ba": "12 O at 2.81 to 3.49 Å [4 more O at 4.14 to 4.16 Å]", "Fe": "6 O (2 at 2.00, 2 at 2.02 and 2 at 2.06 Å) [FeO₆ trigonal prism]", "As": "4 O (1 at 1.67, 2 at 1.68 and 1 at 1.73 Å) [AsO₄ tetrahedron, angles 102 to 113°]", "O1 and O4": "1 As at 1.68 to 1.73 Å, 1 Fe at 2.00 to 2.06 Å (As–O–Fe 125 to 133°) and 1 Ba at 3.13 to 3.49 Å", "O2": "1 As at 1.68 Å, 1 Fe at 2.02 Å (As–O–Fe 127°) and 1 Ba at 3.10 Å", "O3": "1 As at 1.67 Å and 3 Ba (1 at 2.81, 1 at 2.84 and 1 at 3.14 Å)"}, "shortest_distances_of_other_pairs_Å": {"Ba–As": 3.52}, "lowest_mixture_of_other_formulas": [{"formula": "BaAs2O6", "space_group": "P6_3/mcm", "share_of_atoms": 0.75, "formation_energy_eV_per_atom": -2.014, "structure_is_by_analogy": true}, {"formula": "Fe2O3", "space_group": "R-3c", "share_of_atoms": 0.208, "formation_energy_eV_per_atom": -1.703, "structure_is_from": "the Materials Project"}, {"formula": "O2", "share_of_atoms": 0.042}], "energy_above_that_mixture_meV_per_atom": 141}, "structure": {"cell": {"a": 8.504, "b": 5.015, "c": 8.554, "beta": 112.13}, "sites": [["Ba", "2a", 0, 0, 0], ["Fe", "2b", 0, 0.5409, 0.5], ["As", "4c", 0.2486, 0.512, 0.2814], ["O", "4c", 0.0635, 0.1911, 0.6358], ["O", "4c", 0.0888, 0.6532, 0.3218], ["O", "4c", 0.2019, 0.5392, 0.074], ["O", "4c", 0.2197, 0.6901, 0.6601]], "relaxed_in": "r²SCAN+U (U = 2.5 eV on Fe)", "before_relaxation": {"source": "a calculated one from the Alexandria database", "space_group": "R32", "cell": {"a": 5.023, "c": 24.469}, "sites": [["Ba", "3a", 0, 0, 0], ["Fe", "3b", 0, 0, 0.5], ["As", "6c", 0, 0, 0.2398], ["O", "6c", 0, 0, 0.3097], ["O", "18f", 0.0098, 0.363, 0.1136]]}}, "notes_on_the_results": {"notes": ["The crystal's relaxation began in space group R32 with 12 atoms in the primitive cell, and didn't keep that symmetry.", "Through its 12 O, Ba shares edges with 6 Ba and 6 As, and corners with 6 Fe. Through its 6 O, Fe shares corners with 6 Ba and 6 As. Through its 4 O, As shares edges with 3 Ba, and corners with 3 Fe.", "The magnetic order is undecided, since the lowest states are too close to rank with confidence.", "The starting structure's symmetry leaves electrons in a partly filled degenerate level, so strains that split it were tried too, and led to this state.", "Occupations of the d shells' natural orbitals, out of 1 for each spin, with U = 2.5 eV on Fe: Fe, majority 0.99 × 5 and minority 0.24, 0.21, 0.10, 0.09 × 2.", "The band gap is indirect, from Γ to a point near k = (0.01, 0.34, −0.5). Both edges of the gap belong to the minority spin. The least direct gap within one spin lies at the zone-boundary point k = (0, 0, 0.5). Here k is in the reciprocal axes of the conventional cell."]}, "run_times": {"relaxation_and_ground_state": ["The learned potential PET-OMat, first guess at the structure, which DFT may not use (12 atoms): 13 s on 4 vCPUs (AMD EPYC).", "r²SCAN+U single point, 13 runs (12 atoms, spin-polarised): from 10 s (64 k-points) to 25 s (108 k-points, light settings) on 4 vCPUs (AMD EPYC), summing to 3.9 min.", "r²SCAN+U single point, 11 runs (spin-polarised): from 8 s (24 atoms, 36 k-points, light settings) to 34 s (48 atoms, 64 k-points, light settings) on 16 vCPUs (AMD EPYC), summing to 3.3 min.", "r²SCAN+U search for the lowest filling of the orbitals (12 atoms, 16 k-points, spin-polarised, light settings): 9 s on 4 vCPUs (AMD EPYC).", "r²SCAN+U relaxation, 2 runs (12 atoms, spin-polarised): 24 s (256 k-points, 6 steps) and 81 s (240 k-points, 17 steps) on 16 vCPUs (AMD EPYC).", "r²SCAN+U single point (12 atoms, 108 k-points, light settings): 11 s on 4 vCPUs (AMD EPYC).", "r²SCAN+U single point with band energies, 2 runs (12 atoms, 256 k-points, spin-polarised): 22 s (bands at 43 k-points) and 32 s (bands at 103 k-points) on 16 vCPUs (AMD EPYC).", "Together these used 1.9 vCPU-hours."]}}